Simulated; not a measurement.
{"formula": "Ni6GaSn", "space_group": "P4/mmm", "property": "magnetic moments under pressure", "method": {"name": "r²SCAN, from cells of slightly less and more volume with the shape and atoms relaxed, at 0 K", "program": "dft", "known_error": "In our tests of r²SCAN on three strongly magnetic metals, the net moment's fall with pressure was within 12% of the measured one in two of them, but three times too small in YFe₂, and in 29 crystals whose d ln m/d ln V was 1 or more, another meta-GGA found no magnetic order in half, and typically differed by a factor of two in the rest."}, "notes": ["The values leave out spin–orbit coupling.", "The remaining notes are on the crystal's structure and ground state.", "r²SCAN can give a metal moments that are too large, or that the real one lacks, and can choose the wrong order."], "caution": "The crystal's structure or ground state is in some doubt; see the notes after the results.", "structure": {"cell": {"a": 3.631, "c": 7.177}, "sites": [["Ni", "1a", 0, 0, 0], ["Ni", "1b", 0, 0, 0.5], ["Ni", "4i", 0, 0.5, 0.2369], ["Ga", "1c", 0.5, 0.5, 0], ["Sn", "1d", 0.5, 0.5, 0.5]], "relaxed_in": "r²SCAN", "starting_structure": "a calculated one, made by putting other elements into a structure from the Materials Project or the Crystallography Open Database and relaxing it with the learned potential PET-OMat"}, "values": {"log_moment_slope_with_log_volume": 1.64, "hydrostatic_bulk_modulus_GPa": 192}, "ground_state": {"method": "r²SCAN", "program": "dft", "energy_above_hull_meV_per_atom": 9, "magnetic_order": "antiferromagnetic", "kind_of_order_is_decided_in_this_method": false}, "notes_on_the_results": {"notes": ["With 2% less and more volume (steps of 0.02 in ln V), and the shape and atoms relaxed, in the same magnetic order, the pressure changes by +4.03 and −3.66 GPa, which is a bulk modulus of 192 GPa. Each 1% of volume changes a by 0.33% and c by 0.34%.", "The integral of the spin density's size, which is 0.26 μB per atom, changes by −3.27% when squeezed and by +3.28% when stretched, so d ln m/d ln V is 1.64.", "The remaining notes are on the crystal's structure and ground state.", "The magnetic order is undecided, since the lowest states are too close to rank with confidence."]}, "run_times": {"this_property": ["r²SCAN relaxation in a fixed cell, 5 runs (16 atoms, 484 k-points, spin-polarised): from 22 s (1 step) to 47 s (3 steps) on 16 vCPUs (Intel Xeon), summing to 3.0 min."]}}